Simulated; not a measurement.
{"formula": "KPrTe2", "space_group": "R-3m", "property": "lattice thermal conductivity", "of": {"temperature_K": 300}, "method": {"name": "the phonons' Boltzmann equation with three-phonon, four-phonon and isotope scattering, and wave-like tunnelling between branches, on forces from r²SCAN+rVV10", "program": "Our DFT code, phono3py 4.13 and FourPhonon 1.3, with our own scripts for the force constants", "known_error": "In our test of r²SCAN near 300 K on 44 crystals that are bonded in three dimensions, it lay typically 13% above single crystals' measured values and 50% above polycrystals', and one in ten was off by a factor of 2."}, "notes": ["The conductivity is a mean over directions, for the perfect lattice as it is at 0 K, whether or not that survives to this temperature.", "The force constants were fitted to the forces in 108 randomly displaced supercells, with Born charges found by perturbation theory in our DFT code with r²SCAN.", "The strongest bonds set the cubic forces' share, which says little of a loosely held atom.", "The carriers' medians are weighted by the heat that each mode carries, and that of the free path needn't be the product of the other two. These medians follow whichever modes still carry the heat, so more scattering can raise them.", "Branches are counted from the lowest at each wavevector.", "The phonons' mesh has 3,969 wavevectors, and a listed mode's share of the heat is that of all its equivalent wavevectors together. The modes nearest Γ also stand for the longer waves that the mesh misses, so their shares, and those of the lowest frequencies, depend on the mesh.", "Tunnelling between branches is in the conductivity, and is left out of the shares of the heat and of the medians.", "The 4f levels of Pr, which scatter phonons and hold heat in a real crystal, are left out.", "Wavevectors q are in the reciprocal axes of the conventional cell.", "Our tests of these vibrations against measurement had no crystal with a partly filled 4f shell in the core.", "The values leave out spin–orbit coupling.", "The remaining notes are on the crystal's structure and ground state.", "Pr is calculated as trivalent, with its 4f electrons held in the core, so their moment and levels are left out. Its PAW file is pslibrary's, regenerated with an added f projector that was set by agreement with VASP.", "The gap in r²SCAN+rVV10 is typically 20 to 30% too narrow, by our tests.", "With spin–orbit coupling a gap in r²SCAN+rVV10 is usually too narrow, so it needn't be nearer the real one than the gap without.", "The ground state's values with spin–orbit coupling are our DFT code's without it, plus the changes that VASP finds in r²SCAN, since our DFT code can't add it with our PAW files that hold 4f electrons in the core."], "caution": "Some of these results are doubtful; see the notes after them.", "structure": {"cell": {"a": 4.615, "c": 24.342}, "sites": [["K", "3a", 0, 0, 0], ["Pr", "3b", 0, 0, 0.5], ["Te", "6c", 0, 0, 0.2401]], "relaxed_in": "r²SCAN+rVV10", "starting_structure": "a measured one from the Crystallography Open Database"}, "values": {"conductivity_W_per_m_K": 2.9, "conductivity_by_axis_W_per_m_K": {"a": 3.4, "b": 3.4, "c": 1.8}, "isotopically_pure_conductivity_W_per_m_K": 2.9, "conductivity_in_100_nm_grains_W_per_m_K": 2.3, "conductivity_by_axis_within_one_100_nm_grain_W_per_m_K": {"a": 2.7, "b": 2.7, "c": 1.4}, "frequency_below_which_heat_is_carried_in_100_nm_grains_cm-1": {"50%": 53, "90%": 107}, "percent_of_heat_by_the_lowest_three_branches_in_100_nm_grains": 72, "lattice_thermal_diffusivity_mm2_per_s": 2.7, "isochoric_heat_capacity_MJ_per_m3_K": 1.08, "heat_carriers": {"median_free_path_nm": 21, "median_speed_km_per_s": 1.4, "median_lifetime_ps": 13, "percent_of_heat_capacity_that_carries_half_the_heat": 6.3}, "frequency_below_which_heat_is_carried_cm-1": {"50%": 50, "90%": 103}, "percent_of_heat_by_frequency_cm-1": {"0 to 20": 12, "20 to 40": 24, "40 to 60": 30, "60 to 80": 13, "80 to 100": 11, "100 to 120": 7, "over 120": 4}, "percent_of_heat_by_branch": {"1": 23, "2": 26, "3": 27, "4": 5, "5": 5, "6": 4, "7 to 12": 10}, "modes_that_carry_the_most_heat": [{"branch": 1, "at": "q = (0, 1/21, 1/3)", "equivalent_wavevectors": 6, "frequency_cm-1": 11, "speed_km_per_s": 1.9, "lifetime_ps": 160, "percent_of_heat": 1.4}, {"branch": 3, "at": "q = (1/21, 0, 0)", "equivalent_wavevectors": 6, "frequency_cm-1": 14, "speed_km_per_s": 3.6, "lifetime_ps": 39, "percent_of_heat": 1.2}, {"branch": 2, "at": "q = (1/21, 0, 1/3)", "equivalent_wavevectors": 6, "frequency_cm-1": 11, "speed_km_per_s": 1.9, "lifetime_ps": 130, "percent_of_heat": 1.1}, {"branch": 3, "at": "q = (0, 0, 1/3)", "equivalent_wavevectors": 2, "frequency_cm-1": 14, "speed_km_per_s": 2.9, "lifetime_ps": 86, "percent_of_heat": 0.8}, {"branch": 2, "at": "q = (1/21, 0, 0)", "equivalent_wavevectors": 6, "frequency_cm-1": 8, "speed_km_per_s": 2.2, "lifetime_ps": 63, "percent_of_heat": 0.8}, {"branch": 3, "at": "q = (1/21, 1/21, 0)", "equivalent_wavevectors": 6, "frequency_cm-1": 24, "speed_km_per_s": 3.4, "lifetime_ps": 32, "percent_of_heat": 0.7}, {"branch": 2, "at": "q = (2/21, 0, 1/3)", "equivalent_wavevectors": 6, "frequency_cm-1": 15, "speed_km_per_s": 1.6, "lifetime_ps": 140, "percent_of_heat": 0.7}, {"branch": 3, "at": "q = (0, 1/21, 1/3)", "equivalent_wavevectors": 6, "frequency_cm-1": 19, "speed_km_per_s": 3.0, "lifetime_ps": 28, "percent_of_heat": 0.6}], "heat_capacity_weighted_anharmonic_linewidth_percent_of_frequency": 1.4, "cubic_forces_at_classical_thermal_displacements_percent_of_harmonic": 23, "four_phonon_percent_of_heat_carrying_phonons_scattering": 12, "tunnelling_percent_of_conductivity": 2}, "ground_state": {"method": "r²SCAN+rVV10", "program": "our DFT code", "energy_above_hull_meV_per_atom": 0, "magnetic_order_without_4f_moments": "none"}, "notes_on_the_results": {"notes": ["The conductivity would be 18% higher without four-phonon scattering, and 1% lower in the relaxation-time approximation.", "Our own correction for the longest sound waves, which phono3py's mesh samples poorly, gives 3% of the conductivity.", "The grains' walls are taken to scatter every phonon. The conductivity in grains includes 0.07 W/(m K) of tunnelling, which was calculated again with the walls' scattering added to the modes' widths. The values by axis within one grain include tunnelling.", "By the fitted force constants, the lowest optical mode at Γ is 91 cm⁻¹, moving the atoms mostly perpendicular to c, with 50% of its kinetic energy on Pr and 43% on K; and the lowest mode of the waves that double the cell, at q = (0, 0, 3/2), is 31 cm⁻¹, moving the atoms mostly perpendicular to c, with 57% of its kinetic energy on Te and 43% on Pr. Under 40 cm⁻¹ the fit can be off by tens of cm⁻¹, and can hide a weak instability. A mode can be low because its atoms are heavy, so these shares needn't show which atom is held most loosely.", "A separate calculation of its harmonic spectrum, by frozen waves, found no imaginary mode at its own wavevectors.", "The remaining notes are on the crystal's structure and ground state.", "Learned potentials relaxed some other structures of this formula and put them higher, and DFT didn't calculate them, so one may still be lower.", "The ground state's band edges weren't searched for again with spin–orbit coupling, so its gap with that may be too wide."]}, "run_times": {"this_property": ["Drawing of randomly displaced supercells: 1 s on 4 vCPUs (AMD EPYC).", "Our DFT code, r²SCAN+rVV10 single point, 74 runs: from 11 s (16 atoms, 2×2×2 k-mesh) to 34 s (24 atoms, 8 k-points) on 4 vCPUs (AMD EPYC), summing to 28 min.", "Our DFT code, r²SCAN+rVV10 single point, 38 runs: from 9 s (28 atoms, 8 k-points) to 31 s (32 atoms, 18 k-points) on 16 vCPUs (AMD EPYC), summing to 9.2 min.", "Our DFT code, r²SCAN DFPT permittivity and Born charges with their ground state (4 atoms, 108 k-points, 864-point k-mesh for the field's response in a reduced basis, 1,176-point k-mesh for the sum of the electric susceptibility): 4.6 min on 4 vCPUs (AMD EPYC).", "phono3py and FourPhonon, phonon Boltzmann transport with three-phonon scattering and randomly sampled four-phonon processes, after a fit of force constants to given forces (4 atoms, 3,969 three-phonon q-points): 3.2 min on 16 vCPUs (Intel Xeon).", "Together these used 5.5 vCPU-hours."]}}